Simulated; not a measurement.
{"formula": "Mn3Cr2Ti(PO4)6", "space_group": "P1", "property": "Bader charges", "method": {"name": "r²SCAN+U (U = 1.7 eV on Mn, 1 eV on Cr and 1.4 eV on Ti), with Bader's analysis of the density", "program": "our DFT code", "known_error": "In our tests on over 100 crystals, our DFT code's and VASP's mean charges of an element differed by 0.01 e in the median, and by about 0.3 e at most, in perchlorates, where our DFT code's match a calculation with all the electrons."}, "notes": ["Sites are numbered by element in the order of the structure's list, and are given only where an element's atoms differ by 0.05 e or more.", "A Bader charge is not an oxidation state: in a salt it's usually smaller, and in an alloy it also counts how the atoms share the space.", "Our own script averages the atoms' charges, and gives any maximum of the density on a bond between two like atoms of a non-metal or metalloid to those atoms.", "The remaining notes are on the crystal's structure and ground state.", "In our tests on oxides, the gap in r²SCAN with a U missed measured ones by 0.5 eV on average, and was about as often too wide as too narrow.", "r²SCAN+U can choose the wrong magnetic order, or give one to a crystal that really has none.", "With a U, an order of the d orbitals can distort a crystal far more than it really does."], "caution": "The crystal's structure or ground state is in some doubt; see the notes after the results.", "values": {"mean_charges_e": {"Mn": 1.85, "Cr": 2.0, "Ti": 2.46, "P": 3.89, "O": -1.47}, "charges_of_unlike_sites_e": {"Mn1": 1.62, "Mn2": 1.96, "Mn3": 1.95, "O1": -1.54, "O2": -1.48, "O3": -1.5, "O4": -1.48, "O5": -1.54, "O6": -1.45, "O7": -1.45, "O8": -1.53, "O9": -1.43, "O10": -1.44, "O11": -1.42, "O12": -1.47, "O13": -1.43, "O14": -1.45, "O15": -1.42, "O16": -1.52, "O17": -1.5, "O18": -1.42, "O19": -1.48, "O20": -1.54, "O21": -1.47, "O22": -1.51, "O23": -1.45, "O24": -1.46}, "mean_basin_volumes_Å3": {"Mn": 8.5, "Cr": 8.8, "Ti": 6.8, "P": 2.8, "O": 14.8}}, "structure": {"cell": {"a": 8.261, "b": 8.263, "c": 8.389, "alpha": 62.34, "beta": 62.18, "gamma": 62.42}, "sites": [["Mn", "1a", 0, 0, 0], ["Mn", "1a", 0.2067, 0.2034, 0.2058], ["Mn", "1a", 0.7016, 0.7142, 0.7076], ["Cr", "1a", 0.3495, 0.3555, 0.352], ["Cr", "1a", 0.852, 0.8526, 0.8514], ["Ti", "1a", 0.501, 0.4996, 0.498], ["P", "1a", 0.0972, 0.7978, 0.4039], ["P", "1a", 0.3035, 0.5988, 0.9029], ["P", "1a", 0.4017, 0.0998, 0.7896], ["P", "1a", 0.5982, 0.9086, 0.2976], ["P", "1a", 0.8027, 0.4043, 0.102], ["P", "1a", 0.8998, 0.3112, 0.6035], ["O", "1a", 0.0316, 0.8171, 0.2566], ["O", "1a", 0.1038, 0.2983, 0.4565], ["O", "1a", 0.1038, 0.7472, 0.901], ["O", "1a", 0.1685, 0.9585, 0.3577], ["O", "1a", 0.2565, 0.0301, 0.8055], ["O", "1a", 0.2582, 0.5931, 0.4289], ["O", "1a", 0.282, 0.4448, 0.1052], ["O", "1a", 0.3553, 0.1704, 0.9458], ["O", "1a", 0.3719, 0.5161, 0.7429], ["O", "1a", 0.4309, 0.2586, 0.5861], ["O", "1a", 0.4356, 0.1107, 0.2799], ["O", "1a", 0.4584, 0.6696, 0.8713], ["O", "1a", 0.5146, 0.7466, 0.3653], ["O", "1a", 0.5962, 0.4275, 0.2593], ["O", "1a", 0.6083, 0.9429, 0.7798], ["O", "1a", 0.6676, 0.8825, 0.446], ["O", "1a", 0.7429, 0.9094, 0.0981], ["O", "1a", 0.7471, 0.3739, 0.5114], ["O", "1a", 0.7937, 0.6093, 0.9581], ["O", "1a", 0.8248, 0.2603, 0.0282], ["O", "1a", 0.8467, 0.4693, 0.6798], ["O", "1a", 0.8971, 0.1109, 0.7469], ["O", "1a", 0.9453, 0.7843, 0.6082], ["O", "1a", 0.9621, 0.3452, 0.1804]], "relaxed_in": "r²SCAN+U (U = 1.7 eV on Mn, 1 eV on Cr and 1.4 eV on Ti)", "starting_structure": "a calculated one from the Materials Project"}, "ground_state": {"method": "r²SCAN+U", "program": "our DFT code", "energy_above_hull_meV_per_atom": 89, "magnetic_order": "ferrimagnetic", "kind_of_order_is_decided_in_this_method": false}, "notes_on_the_results": {"notes": ["The remaining notes are on the crystal's structure and ground state.", "The crystal's relaxation began in space group R3 with 36 atoms in the primitive cell, and didn't keep that symmetry.", "The magnetic order is undecided, since the lowest states are too close to rank with confidence.", "The gap depends on the order: in r²SCAN+U and on the same k-points, another state, with opposed spins and no net moment, has a gap that is 0.08 eV wider."]}, "run_times": {"this_property": ["Our DFT code, r²SCAN+U single point with Bader charges (36 atoms, 6×6×6 k-mesh, spin-polarised): 7.0 min on 16 vCPUs (AMD EPYC)."]}}